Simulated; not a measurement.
{"fragment": "Si2", "formula": "Si2", "face": "TaSi₂(10-12)", "about": "Part of a survey of atoms and small clusters of C, B, Si and P, some with N or O, which a precursor or co-reactant might leave in the thermal atomic layer deposition of TaSi2 on itself. The slab was cut from the crystal at rev-vdW-DF2's lattice (a = 4.800, c = 6.586 Å), and is 7.6 Å thick, with its lowest 52% of atoms held and Si outermost. In rev-vdW-DF2 it had the lowest surface energy of 24 endings of 6 low-index faces that aren't polar, each in its smallest cell, at chemical potentials midway between those of the film's equilibria with its two neighbouring solids. In rev-vdW-DF2's tests of this slab with Cl, CO and an adatom, a finer k-mesh than the energies' moved an energy of adsorption by up to 0.009 eV (0.6%), a wider cell (where the site was the same) by 0.01 eV (0.7%), and more held layers by 0.06 eV (3.8%), where the percentages are of those energies' mean size.", "method": "Plane-wave PAW DFT. rev-vdW-DF2 made the structures and vibrations, from starts that learned potentials proposed, and r²SCAN+rVV10, optB88-vdW and RPBE are single points on those structures. optB88-vdW is close kin to rev-vdW-DF2, so their agreement shows little, and RPBE has no dispersion, so it binds large fragments too weakly. A star marks what is adsorbed. Each fragment is alone in its cell on a clean face, where a film that grows is crowded and rough. Energies are electronic, with no zero-point energy unless they say so. The slab is Ta27Si60, with its lowest 45 atoms held, in a cell of 1.53 nm² by 22.5 Å, with a dipole correction. Its k-mesh is 2×2 shifted for structures and 3×3 shifted for energies, which are extrapolated from a Gaussian smearing of 0.2 eV. Each energy had a search for lower electronic states. rev-vdW-DF2's also tested for a magnet, and the other methods have spin only where it found one. Free molecules and solids were relaxed in rev-vdW-DF2 too, in cells and meshes of their own, and each method has one cutoff for them and the slab. Atoms count as bonded within 1.22 times the sum of their covalent radii plus 0.1 Å, and hollows of different stacking aren't told apart. Wavenumbers are with the slab held still, so by the reduced mass the stretch of a bond to one of its atoms is too low, by up to about half where that atom is much the lighter.", "search": "The learned potential PET-MAD relaxed 40 starts, which were made by docking it at random sites. It then tried 16 changes to the lowest. Another learned potential relaxed 48 more starts. DFT relaxed 2 of the proposed structures.", "known_errors": ["Against 9 binding energies of H, O and small molecules on Ru, Rh and Ir, derived from measurements, the mean absolute error was 0.33 eV (29% of the mean size) in rev-vdW-DF2, 0.49 (43%) in r²SCAN+rVV10, 0.33 (29%) in optB88-vdW and 0.29 (25%) in RPBE. In rev-vdW-DF2, all of them were too strong. RPBE's error is mostly that of NH₃ and two alkanes, which it binds too weakly or not at all. In rev-vdW-DF2, 7 differences between them of over 0.2 eV (0.61 on average) were 25% off, and 100% had the right sign. So rev-vdW-DF2 missed our pass mark (0.2 eV and 25%, with differences under 50% off and 85% right in sign). Trends between faces are barely tested. No measured case had a halogen, a precursor or a large ligand, or was on Mo or a compound.", "No measured case had B, Si, P, a bare cluster or a C–C scission, and the error in an energy of formation grows with each atom.", "A random 75 early fragments were searched again, about three times as hard and from another seed. In rev-vdW-DF2 that found a state over 0.1 eV lower (3% of a mean formation energy) in 6 of them, by at most 0.8 eV. The larger ones among them had had about 50 to 65 starts on PET-MAD, where later ones have 112."], "first_starts_that_became_something_else_on_PET-MAD": {"2 Si*": 1}, "formation_energy_eV": {"reaction": "2 SiH4(g) → Si2* + 4 H2(g)", "rev-vdW-DF2": -1.0, "r²SCAN+rVV10": -0.91, "optB88-vdW": -0.8, "RPBE": -0.45, "range": "0.55 eV, 70% of their mean size (0.20 eV without RPBE)", "signs": "agree"}, "formation_energy_per_atom_eV": {"rev-vdW-DF2": -0.5, "r²SCAN+rVV10": -0.46, "optB88-vdW": -0.4, "RPBE": -0.22}, "in_rev-vdW-DF2": {"bonded": "Si to 2 Si and 1 Ta; Si to 1 Si and 2 Ta", "bonds_to_the_slab_Å": {"Si1–Si(s)": [2.33, 2.35], "Si1–Ta(s)": [2.88], "Si2–Si(s)": [2.37], "Si2–Ta(s)": [2.56, 2.71]}, "own_bonds_Å": {"Si1–Si2": 2.33}, "bader_charge_e": -0.23, "bader_charges_e": {"Si1": 0.01, "Si2": -0.24}, "work_function_eV": {"clean": 4.94, "with_it": 4.94}, "d_band_centre_of_the_bonded_atoms_when_clean_eV": 0.59, "largest_move_of_a_slab_atom_Å": 0.91, "wavenumbers_cm-1": "156 245 261 273 298 430", "poses_and_their_eV_above_it_on_the_structures_mesh": [["Si to 2 Si and 1 Ta; Si to 1 Si and 2 Ta", 0.0], ["Si to 3 Si and 2 Ta; Si to 3 Si and 1 Ta", 0.14]], "structure_Å": "Si1 0.00 0.00 1.02; Si2 1.17 -1.97 0.60; Ta(s) -0.21 -1.18 -1.60; Si(s) 0.76 1.46 -0.62; Si(s) -2.15 -0.04 0.09; Ta(s) 2.93 -2.34 -1.22; Si(s) -0.39 -3.60 -0.09"}, "notes_on_the_results": {"doubts": ["It moves an atom of the slab by 0.91 Å, so it doesn't simply lie on the face as that was cut."]}, "run_times": ["a search for a fragment's poses with the learned potential PET-MAD (89 atoms): 134 s on 16 vCPUs (Intel Xeon).", "relaxations with a learned potential, and not DFT (89 atoms): 8 s on one shared H100.", "rev-vdW-DF2 relaxation of a slab, 3 runs (87 to 89 atoms): 36 to 160 s each on 16 vCPUs (AMD EPYC, Intel Xeon).", "rev-vdW-DF2 single point on a slab, with a search for lower electronic states, 3 runs (87 to 89 atoms): 24 to 661 s each on 16 vCPUs (AMD EPYC, Intel Xeon).", "r²SCAN+rVV10 single point on a slab, with a search for lower electronic states, 2 runs (87 to 89 atoms): 109 to 172 s each on 16 vCPUs (AMD EPYC).", "optB88-vdW single point on a slab, with a search for lower electronic states, 2 runs (87 to 89 atoms): 45 to 52 s each on 16 vCPUs (AMD EPYC).", "RPBE single point on a slab, with a search for lower electronic states, 2 runs (87 to 89 atoms): 39 to 112 s each on 16 vCPUs (AMD EPYC, Intel Xeon).", "rev-vdW-DF2 force constants of an adsorbate by finite differences in the DFT code (89 atoms): 813 s on 16 vCPUs (Intel Xeon)."]}